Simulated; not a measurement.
{"formula": "Sr5GeSi2", "space_group": "I4/mcm", "property": "optical response and colour of a metal", "method": {"name": "r²SCAN", "program": "dft", "known_error": "In our tests on 21 metals, its reflectance near 633 nm missed the measured one by 4 percentage points in the median, but by 19 to 28 in copper, TiN and AuAl₂, and in an earlier test by 38 in VN."}, "notes": ["The spectrum is that of independent particles, without local fields or spin–orbit coupling. The free electrons' damping isn't calculated, but taken as 0.1 eV. The transitions between bands are smeared by 0.1 eV, and their lifetimes, which would smooth peaks and dips, are left out.", "A reflectance is a flat surface's at normal incidence, and the colour is that of its mirror reflection in daylight. They and ε are means over polarisations. The film is free-standing and has that mean ε, and the sunlight is AM1.5G. The sphere is far smaller than the wavelength, and a value for a range is a mean over photon energy. The dip is the lowest clear local minimum from 390 to 750 nm, and its place is only rough."], "caution": "Some of these results are doubtful; see the notes after them.", "structure": {"cell": {"a": 8.103, "c": 15.833}, "sites": [["Sr", "4c", 0, 0, 0], ["Sr", "16l", 0.1809, 0.6809, 0.1394], ["Ge", "4a", 0, 0, 0.25], ["Si", "8h", 0.3925, 0.8925, 0]], "relaxed_in": "r²SCAN", "starting_structure": "a calculated one from the Alexandria database"}, "values": {"unscreened_plasma_energy_of_free_electrons_eV": null, "polarisation_of_plasmon_and_onset": "none, as they are those of the mean ε", "lowest_plasmon_eV": null, "interband_onset_eV": null, "reflectance_percent": {"450 nm": 48, "550 nm": 45, "633 nm": 42, "650 nm": 40}, "permittivity_at_633_nm": {"ε1": 14, "ε2": 12}, "dip_in_reflectance": {"wavelength_nm": 720, "reflectance_percent": 36}, "interband_ε2": {"0.5 eV": 4.7, "0.75 eV": 4.9, "1 eV": 6.0, "1.25 eV": 7.6, "1.5 eV": 12, "2 eV": 14, "3 eV": 11, "5 eV": 5.2}, "colour_CIELAB": {"L*": 73, "a*": -2, "b*": -3, "C*": 4}, "sunlight_absorbed_by_an_opaque_piece_percent": 59, "daylight_through_a_10_nm_film_percent": 27, "width_of_hyperbolic_range_eV": 0.0, "absorption_of_a_small_sphere_in_water_um2_per_um3": {"400 to 700 nm": 14, "700 to 1350 nm": 3.9}, "mean_interband_ε2_from_800_to_2500_nm": 7.0}, "ground_state": {"method": "r²SCAN", "program": "dft", "energy_above_hull_meV_per_atom": 1, "magnetic_order": "none"}, "notes_on_the_results": {"notes": ["In this method it is a semimetal, whose few free carriers depend on how the Fermi level is smeared. Their plasma energy comes out about 1.4 eV (1.6 across c and 0.7 along c), which is too rough to count as a value, and the plasmon gets none either.", "Up to 8 eV, the mean ε₂ of the transitions between bands has local peaks of 12 at 1.5 eV and 17 at 2.4 eV. It is already over 1 at 0.3 eV, the lowest energy that is looked at, so no onset is given.", "At 633 nm, depending on the polarisation, it reflects 40% across c and 45% along c, a contrast of 5 points.", "The absorption of a small sphere of it in water has no strong, clear peak between 0.5 and 5 eV, but rises to 73 μm² per μm³ by 5 eV. The sphere's plasmon needs ε₁ near −3.5 and a small ε₂.", "From 4.23 eV to 4.34 eV, ε₁ is negative for one polarisation and positive for another, and that is the widest of several such stretches. But to count as hyperbolic it has to be larger in size than ε₂ in both, and no such range is 0.05 eV wide. Within that stretch it comes nearest at 4.30 eV, where ε is 0.18 + 5.4i across c and −0.16 + 4.7i along c."]}, "run_times": {"this_property": ["r²SCAN single point with independent-particle optics (16 atoms, 147 k-points, 263 bands, k·p interpolation between the k-points): 4.2 min on 4 vCPUs (AMD EPYC)."]}}